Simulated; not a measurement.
{"formula": "InGeTe3", "space_group": "P-31m", "property": "Seebeck coefficient against doping and temperature", "of": {"carriers": "holes"}, "method": {"name": "Boltzmann equation at a constant relaxation time, on HSE06's bands with spin–orbit coupling, as our own script fitted them to its levels and r²SCAN's", "program": "The DFT code and BoltzTraP2 26.3.1", "known_error": "In our tests on 16 doped crystals with gaps under 1 eV in r²SCAN, it missed 66 measured coefficients by 20 μV/K in the median, and nine in ten by under 70."}, "notes": ["BoltzTraP2 interpolated the bands from 220 k-points that symmetry leaves distinct, and misses further points near the edges by about 2 meV.", "Each mass is that of one parabolic band with as many holes and the same conductivity or Seebeck coefficient. Those are of the holes alone, and count the undoped crystal's own among them.", "The values without an axis are for grains of all orientations side by side.", "While one sign of carrier conducts, the coefficient depends on how the relaxation time changes with energy, and not on its length. The second set of values has scattering in proportion to the density of states, which in doped crystals missed measurements by more, nearly always falling short, and sometimes had the wrong sign.", "Doping only moves the Fermi level in the static crystal's bands, which is crude at 10²¹ per cm³. Phonon drag and polarons are left out, and whether the crystal can be so doped or so heated isn't calculated.", "The remaining notes are on the crystal's structure and ground state.", "Without spin–orbit coupling, a narrow gap in r²SCAN+rVV10 of a compound of Sb, Te, Hg or Tl can be too wide as well as too narrow.", "With spin–orbit coupling a gap in r²SCAN+rVV10 is usually too narrow, so it needn't be nearer the real one than the gap without."], "caution": "Some of these results are doubtful; see the notes after them.", "values": {"net_doping_per_cm3": [1e+18, 1e+19, 1e+20, 1e+21], "seebeck_coefficient_microvolt_per_K": {"300 K": [356, 175, 94, 57], "600 K": [515, 326, 189, 96], "900 K": [316, 433, 264, 127]}, "seebeck_coefficient_with_scattering_by_density_of_states_microvolt_per_K": {"300 K": [290, 112, -18, -3], "600 K": [397, 205, 41, -14], "900 K": [336, 287, 107, -3]}, "seebeck_coefficient_by_axis_microvolt_per_K": {"a": {"300 K": [354, 173, 79, 55], "600 K": [500, 311, 170, 86], "900 K": [361, 414, 244, 112]}, "c": {"300 K": [377, 210, 202, 62], "600 K": [638, 450, 282, 120], "900 K": [161, 517, 338, 160]}}, "conductivity_over_relaxation_time_1e18_per_ohm_m_s": {"300 K": [0.11, 1.0, 7.2, 38], "600 K": [0.076, 0.73, 5.8, 34], "900 K": [0.081, 0.49, 4.4, 30]}, "conductivity_over_relaxation_time_by_axis_1e18_per_ohm_m_s": {"a": {"300 K": [0.16, 1.5, 9.6, 42], "600 K": [0.1, 0.98, 7.2, 37], "900 K": [0.094, 0.6, 5.2, 31]}, "c": {"300 K": [0.018, 0.18, 2.6, 31], "600 K": [0.024, 0.25, 2.9, 29], "900 K": [0.055, 0.27, 2.8, 26]}}, "undoped_seebeck_coefficient_microvolt_per_K": {"600 K": 17, "900 K": -96}, "undoped_seebeck_coefficient_with_scattering_by_density_of_states_microvolt_per_K": {"600 K": 369, "900 K": 103}, "undoped_seebeck_coefficient_by_axis_microvolt_per_K": {"a": {"600 K": 186, "900 K": -9}, "c": {"600 K": -494, "900 K": -299}}, "undoped_conductivity_over_relaxation_time_1e18_per_ohm_m_s": {"600 K": 0.0025, "900 K": 0.067}, "undoped_conductivity_over_relaxation_time_by_axis_1e18_per_ohm_m_s": {"a": {"600 K": 0.0028, "900 K": 0.071}, "c": {"600 K": 0.0019, "900 K": 0.061}}, "undoped_carriers_of_each_sign_per_cm3": {"600 K": 1.7e+16, "900 K": 5.8e+17}, "fermi_level_below_the_valence_band_top_eV": {"300 K": [-0.04, 0.03, 0.16, 0.31], "600 K": [-0.16, -0.04, 0.11, 0.29], "900 K": [-0.32, -0.16, 0.03, 0.26]}, "conductivity_mass_in_electron_masses": {"300 K": [0.26, 0.27, 0.39, 0.73], "600 K": [0.37, 0.38, 0.49, 0.83], "900 K": [0.57, 0.57, 0.64, 0.95]}, "seebeck_mass_in_electron_masses": {"300 K": [0.34, 0.36, 0.72, 1.9], "600 K": [0.59, 0.63, 0.94, 1.7], "900 K": [0.99, 1.0, 1.2, 1.6]}, "highest_power_factor_over_relaxation_time_1e10_W_per_m_K2_s": {"300 K": 13, "600 K": 33, "900 K": 49}, "doping_at_that_power_factor_per_cm3": {"300 K": 7e+20, "600 K": 6e+20, "900 K": 7e+20}, "seebeck_coefficient_at_that_power_factor_microvolt_per_K": {"300 K": 68, "600 K": 117, "900 K": 147}, "with_a_coefficient_of_at_least_100_microvolt_per_K": {"highest_power_factor_over_relaxation_time_1e10_W_per_m_K2_s": {"300 K": 4.2}, "doping_at_that_power_factor_per_cm3": {"300 K": 5e+19}, "seebeck_coefficient_at_that_power_factor_microvolt_per_K": {"300 K": 101}}, "gap_of_these_bands_eV": 0.78}, "structure": {"cell": {"a": 7.145, "c": 7.215}, "sites": [["In", "2c", "1/3", "2/3", 0], ["Ge", "2e", 0, 0, 0.1667], ["Te", "6k", 0.3468, 0, 0.2639]], "relaxed_in": "r²SCAN+rVV10", "starting_structure": "a calculated one, made by putting other elements into a structure from the Materials Project or the Crystallography Open Database and relaxing it with the learned potential PET-OMat"}, "ground_state": {"method": "r²SCAN+rVV10", "program": "dft", "energy_above_hull_meV_per_atom": 0, "magnetic_order": "none"}, "notes_on_the_results": {"notes": ["The bands are r²SCAN's, corrected by a fit to HSE06's own levels at 34 k-points. Near the edges the fit misses a point that is left out of it by about 3 meV, on average.", "The bands have a gap of 0.78 eV, against a gap of 0.52 eV in r²SCAN with spin–orbit coupling. HSE06 was made self-consistent on a thin k-mesh, which can widen a narrow gap by about 0.05 eV.", "Within 0.3 eV of their top, the valence bands have maxima at A (one valley), at a point near k = (0.35, 0.3, 0.1) (2 valleys, 0.19 eV lower) and at a point near k = (0.33, 0.33, 0.08) (2 valleys, 0.25 eV lower). Here k is in the reciprocal axes of the conventional cell. Valleys with a barrier of under 15 meV between them count as one.", "The undoped crystal's own electrons and holes change the coefficient by 10 μV/K or more up to 10¹⁸ per cm³ at 900 K, and the second set's often at heavier doping and lower temperature too. Those values hang on the gap, and on giving electrons and holes the same relaxation time.", "The undoped values hang on the gap, and the coefficient above all on the assumption that electrons and holes have the same relaxation time. At 900 K the two sets disagree even in its sign, so the bands alone don't settle it. At 600 K they hold only for a perfect crystal, since a real one's defects can outnumber so few carriers. At 300 K the gap is too wide for the sums to give them.", "The highest power factor is sought among the dopings of 10¹⁷ to 10²¹ per cm³ that give the coefficient the carriers' own sign, and leave the Fermi level within 0.5 eV of the gap. At 300 K its coefficient is under 100 μV/K in size, so the carriers' own conduction of heat would leave a poor thermoelectric."]}, "run_times": {"this_property": ["r²SCAN single point, 2 runs (10 atoms): 10 s (4×4×4 k-mesh) and 15 s (150 k-points) on 4 vCPUs (AMD EPYC).", "r²SCAN single point with band energies (10 atoms, 81 k-points, bands at 65 k-points): 20 s on 16 vCPUs (Intel Xeon).", "r²SCAN single point with band energies, 3 runs (10 atoms, 81 k-points): from 15 s (bands at 21 k-points) to 24 s (bands at 54 k-points) on 4 vCPUs (AMD EPYC), summing to 57 s.", "r²SCAN+SOC single point with band energies, 9 runs (10 atoms, 4×4×4 k-mesh): from 9 s (bands at 3 k-points) to 42 s (bands at 88 k-points) on 16 vCPUs (AMD EPYC), summing to 2.8 min.", "Gaussian-process model of a hybrid's correction to the bands, 3 runs: 1 s each on 4 vCPUs (AMD EPYC), summing to 3 s.", "HSE06+SOC single point with band energies, 2 runs (10 atoms, 12 k-points, light settings): 3.2 min (bands at 12 k-points) and 3.3 min (bands at 18 k-points) on 16 vCPUs (AMD EPYC).", "BoltzTraP2, band interpolation and Boltzmann transport (10 atoms, 9 bands, 220 irreducible k-points): 5 s on 4 vCPUs (AMD EPYC).", "BoltzTraP2, band interpolation and search for valleys (10 atoms, 9 bands, 220 irreducible k-points): 4 s on 4 vCPUs (AMD EPYC).", "Together these used 2.7 vCPU-hours."]}}